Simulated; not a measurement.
{"formula": "ZrTi2Co", "space_group": "Cmcm", "property": "relaxed structure and formation energy", "method": {"name": "r²SCAN", "program": "dft", "known_error": "On alloys and other crystals with few anions or none in our tests, it missed measured formation enthalpies by 0.05 eV per atom and volumes by 1.5% on average. Its competing phases and elements may have used any of our builds. Put on one zero, their energies agreed within 0.13 meV per atom in nine of ten, but about one magnetic run in fifty ended in another state."}, "notes": ["A learned potential took the relaxation's first steps, and DFT finished it. No distortion of lower symmetry was looked for, except any that an order of spins or orbitals brings, so the crystal may be unstable against one.", "The hull is built from a list of measured and predicted phases of these elements, in the same method. Most of those were relaxed by a learned potential and then loosely by DFT, which in a few left the potential's cell as it was.", "In our tests the cohesive energies of 22 transition metals missed by 0.4 eV per atom on average, and a compound carries its elements' errors in proportion.", "The states at the Fermi level are averaged over about 0.1 eV.", "The formation energy is relative to ω-Zr (lower in r²SCAN than its usual form), ω-Ti (lower in r²SCAN than its usual form) and ferromagnetic fcc Co (lower in r²SCAN than its usual form).", "Our list of phases has no other structure of this formula, so none was compared.", "r²SCAN puts the magnetic metals Cr, Fe and Co too low in energy beside many of their compounds, so one that has been made can seem unstable, most of all where that element is among its competing phases. In our tests, the formation energies of CoSb, Co₂P, Zr₂Co, HfCo₂, FeGe, FeSi and Cr₃Si lay about 0.1 to 0.2 eV per atom above measured ones, but those of Pt's alloys with Cr or Fe (CrPt₃, FePt, FePt₃ and Fe₃Pt) lay about as far below."], "values": {"formation_energy_eV_per_atom": -0.159, "energy_above_hull_meV_per_atom": 45, "cohesive_energy_eV_per_atom": 5.1, "band_gap_eV": 0.0, "states_at_fermi_level_per_eV_per_atom": 0.9, "unenhanced_sommerfeld_coefficient_mJ_per_K2_per_mol_of_atoms": 2.11, "density_g_per_cm3": 6.09, "volume_Å3_per_atom": 16.76, "magnetic_order": "none", "dimensions_of_bonding": 3, "is_polar": false, "nearest_neighbours_Å": {"Ti–Co": 2.35, "Zr–Co": 2.63}, "neighbours": {"Zr": "3 Co (1 at 2.63 and 2 at 3.20 Å), 10 Ti (4 at 2.94, 4 at 3.22 and 2 at 3.29 Å) and 2 Zr at 3.35 Å", "Ti": "3 Co (1 at 2.35 and 2 at 2.56 Å), 4 Ti (1 at 2.67, 2 at 2.99 and 1 at 3.01 Å) and 5 Zr (2 at 2.94, 2 at 3.22 and 1 at 3.29 Å)", "Co": "6 Ti (2 at 2.35 and 4 at 2.56 Å) and 3 Zr (1 at 2.63 and 2 at 3.20 Å)"}, "shortest_distances_of_other_pairs_Å": {"Co–Co": 3.9}, "lowest_mixture_of_other_formulas": [{"formula": "TiCo", "space_group": "Pm-3m", "share_of_atoms": 0.5, "formation_energy_eV_per_atom": -0.408, "structure_is_from": "the Materials Project"}, {"formula": "Ti", "share_of_atoms": 0.25}, {"formula": "Zr", "share_of_atoms": 0.25}], "energy_above_that_mixture_meV_per_atom": 45}, "structure": {"cell": {"a": 4.204, "b": 10.092, "c": 6.32}, "sites": [["Zr", "4c", 0, 0.0548, 0.25], ["Ti", "8f", 0, 0.3528, 0.039], ["Co", "4c", 0, 0.7942, 0.25]], "relaxed_in": "r²SCAN", "before_relaxation": {"source": "a calculated one from the Open Quantum Materials Database", "space_group": "Cmcm", "cell": {"a": 4.189, "b": 10.097, "c": 6.362}, "sites": [["Zr", "4c", 0, 0.0556, 0.25], ["Ti", "8f", 0, 0.3541, 0.0392], ["Co", "4c", 0, 0.7923, 0.25]]}}, "notes_on_the_results": {"notes": ["The relaxed crystal is itself among the listed phases, one from OQMD.", "No lower state came from starting with parallel or opposed spins."]}, "run_times": {"relaxation_and_ground_state": ["The learned potential PET-OMat, first guess at the structure, which DFT may not use (8 atoms): 11 s on 4 vCPUs (AMD EPYC).", "r²SCAN single point, 8 runs (8 atoms): from 9 s (320 k-points, light settings) to 37 s (320 k-points, spin-polarised, light settings) on 4 vCPUs (AMD EPYC), summing to 2.7 min.", "r²SCAN single point, 4 runs (16 atoms, spin-polarised, light settings): from 16 s (160 k-points) to 30 s (192 k-points) on 16 vCPUs (AMD EPYC), summing to 92 s.", "r²SCAN relaxation (8 atoms, 300 k-points, 6 steps): 12 s on 16 vCPUs (AMD EPYC).", "r²SCAN single point with band energies (8 atoms, 320 k-points, bands at 261 k-points): 11 s on 16 vCPUs (AMD EPYC).", "Together these used 42 vCPU-minutes."]}}